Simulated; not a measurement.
{"formula": "Na3DyEr2S6", "space_group": "C2/m", "property": "effective masses", "method": {"name": "r²SCAN without spin–orbit coupling or phonons, as the bare bands' conductivity masses, averaged over each edge's carriers at 300 K", "program": "Our DFT code and BoltzTraP2 26.3.1", "known_error": "We have no test with 4f electrons in the core, and in our tests against HSE06 with spin–orbit coupling, r²SCAN's mean masses were 8% off for the electrons of 12 semiconductors and 13% off for the holes of nine, which were mostly too light."}, "notes": ["A carrier's mass is the harmonic mean over directions.", "The distance to the next band is the least at one k-point, among the states within 0.1 eV of the edge.", "Real 4f levels, which are left out, can lie within the gap, and then take the place of a band edge.", "Coordinates of k are in the reciprocal axes of the conventional cell.", "The remaining notes are on the crystal's structure and ground state.", "Dy and Er are calculated as trivalent, with their 4f electrons held in the core, so those moments and levels are left out. Their PAW files are pslibrary's, regenerated with an added f projector that was set by agreement with VASP.", "The gap in r²SCAN is usually too narrow, but the 4f levels that are left out, above all Pr's and Tb's, can really lie inside a wide gap, and make the real one narrower still."], "values": {"electron_mass_mₑ": 0.54, "electron_masses_by_direction_mₑ": {"along a": 0.48, "along b": 0.48, "normal to the ab plane": 0.72}, "electron_density_of_states_mass_mₑ": 1.4, "effective_density_of_conduction_states_at_300_K_per_cm3": 4.1e+19, "conduction_bottom_at": "zone-boundary point k = (0.5, 0.5, −0.5)", "distance_to_the_next_conduction_band_eV": 0.44, "hole_mass_mₑ": 0.97, "hole_masses_by_direction_mₑ": {"along a": 0.72, "along b": 0.72, "normal to the ab plane": 3.2}, "hole_density_of_states_mass_mₑ": 1.9, "effective_density_of_valence_states_at_300_K_per_cm3": 6.6e+19, "valence_top_at": "Γ", "distance_to_the_next_valence_band_eV": 0.0}, "structure": {"cell": {"a": 6.83, "b": 11.832, "c": 6.993, "beta": 109.01}, "sites": [["Na", "2a", 0, 0, 0], ["Na", "4g", 0, 0.3334, 0], ["Dy", "2d", 0, 0.5, 0.5], ["Er", "4h", 0, 0.1667, 0.5], ["S", "4i", 0.2401, 0, 0.7271], ["S", "8j", 0.2435, 0.3322, 0.7269]], "relaxed_in": "r²SCAN", "starting_structure": "a calculated one from the Alexandria database"}, "ground_state": {"method": "r²SCAN", "program": "our DFT code", "energy_above_hull_meV_per_atom": 0, "magnetic_order_without_4f_moments": "none"}, "notes_on_the_results": {"notes": ["Two bands meet at the valence top, to within 5 meV."]}, "run_times": {"this_property": ["Our DFT code, r²SCAN single point with band energies, 6 runs (12 atoms, 36 k-points): from 4 s (bands at 64 k-points) to 20 s (bands at 320 k-points) on 16 vCPUs, summing to 64 s.", "BoltzTraP2, band interpolation and Boltzmann transport (12 atoms, 6 bands, 650 irreducible k-points): 25 s on 4 vCPUs (Intel Xeon).", "Together these used 19 vCPU-minutes."]}}